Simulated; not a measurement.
{"formula": "Zn5Al", "space_group": "P4/mmm", "property": "relaxed structure and formation energy", "method": {"name": "r²SCAN", "program": "dft", "known_error": "On alloys and other crystals with few anions or none in our tests, it missed measured formation enthalpies by 0.05 eV per atom and volumes by 1.5% on average. Its competing phases and elements may have used any of our builds. Put on one zero, their energies agreed within 0.13 meV per atom in nine of ten, but about one magnetic run in fifty ended in another state."}, "notes": ["A learned potential took the relaxation's first steps, and DFT finished it. No distortion of lower symmetry was looked for, except any that an order of spins or orbitals brings, so the crystal may be unstable against one.", "The hull is built from a list of measured and predicted phases of these elements, in the same method. Most of those were relaxed by a learned potential and then loosely by DFT, which in a few left the potential's cell as it was.", "The states at the Fermi level are averaged over about 0.1 eV.", "A label such as Zn1 counts that element's sites, in the structure's order.", "The formation energy is relative to hcp Zn and fcc Al.", "Our list of phases has no other structure of this formula, so none was compared."], "structure": {"cell": {"a": 2.756, "c": 11.562}, "sites": [["Zn", "1a", 0, 0, 0], ["Zn", "2g", 0, 0, 0.3268], ["Zn", "2h", 0.5, 0.5, 0.1623], ["Al", "1d", 0.5, 0.5, 0.5]], "relaxed_in": "r²SCAN", "before_relaxation": {"source": "a calculated one from the Alexandria database", "space_group": "P4/mmm", "cell": {"a": 2.807, "c": 11.741}, "sites": [["Zn", "1a", 0, 0, 0], ["Zn", "2g", 0, 0, 0.3298], ["Zn", "2h", 0.5, 0.5, 0.164], ["Al", "1d", 0.5, 0.5, 0.5]]}}, "values": {"formation_energy_eV_per_atom": 0.032, "energy_above_hull_meV_per_atom": 32, "cohesive_energy_eV_per_atom": 1.79, "band_gap_eV": 0.0, "states_at_fermi_level_per_eV_per_atom": 0.25, "unenhanced_sommerfeld_coefficient_mJ_per_K2_per_mol_of_atoms": 0.6, "density_g_per_cm3": 6.69, "volume_Å3_per_atom": 14.64, "magnetic_order": "none", "dimensions_of_bonding": 3, "is_polar": false, "nearest_neighbours_Å": {"Zn–Zn": 2.71, "Al–Al": 2.76}, "neighbours": {"Zn1": "12 Zn (8 at 2.71 and 4 at 2.76 Å) [cuboctahedron]", "Zn2": "8 Zn (4 at 2.72 and 4 at 2.76 Å) and 4 Al at 2.79 Å [cuboctahedron]", "Zn3": "12 Zn (4 at 2.71, 4 at 2.72 and 4 at 2.76 Å) [cuboctahedron]", "Al": "4 Al at 2.76 Å and 8 Zn at 2.79 Å [cuboctahedron]"}, "lowest_mixture_of_other_formulas": [{"formula": "Zn", "share_of_atoms": 0.833}, {"formula": "Al", "share_of_atoms": 0.167}], "energy_above_that_mixture_meV_per_atom": 32}, "notes_on_the_results": {"notes": ["The relaxed crystal is itself among the listed phases, one from Alexandria.", "No lower state came from starting with parallel spins."]}, "run_times": {"relaxation_and_ground_state": ["The learned potential PET-MAD, first guess at the structure, which DFT may not use (6 atoms): 11 s on 4 vCPUs (AMD EPYC).", "r²SCAN single point, 5 runs (6 atoms): from 6 s (98 k-points, spin-polarised) to 8 s (324 k-points, spin-polarised, light settings) on 4 vCPUs (AMD EPYC), summing to 35 s.", "r²SCAN relaxation (6 atoms, 400 k-points, 5 steps): 11 s on 4 vCPUs (AMD EPYC).", "r²SCAN relaxation (6 atoms, 972 k-points, 6 steps): 9 s on 16 vCPUs (AMD EPYC).", "r²SCAN single point with band energies (6 atoms, 484 k-points, bands at 241 k-points): 11 s on 4 vCPUs (AMD EPYC).", "Together these used 6.9 vCPU-minutes."]}}